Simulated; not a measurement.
{"formula": "LaPtGe2", "space_group": "Immm", "property": "orbital make-up of the electronic states", "method": {"name": "r²SCAN, with Löwdin's projections of the states", "program": "our DFT code", "known_error": "In our tests on 61 crystals, our DFT code and VASP agreed within 0.05 eV on a centre and 1 point on a share nine times in ten, but another choice of orbitals often changes a share by 10 to 60% of itself, and typically moves a centre by 0.1 eV, or by 0.3 for an early metal's d and 0.7 for a metal's p."}, "notes": ["Our DFT code projects the states on free atoms' orbitals, made orthogonal by Löwdin's method, and our own script averages over energy, so counts and shares are approximate.", "A shell's centre is the mean energy of the middle 80% of its filled states, over all its element's atoms, and its marks are the means around their 10% and 90% points. Its count includes its share of the bonds, so a formally empty shell has one too.", "Energies are from the Fermi level, and states are counted down to −12 eV, or −17 for La 5d, Ge 4s and Ge 4p. A shell may have gaps between its marks, so its centre is a mean and needn't be a level. Weight in a distant band can pull a mark far out, and the centre too.", "Densities of states are of both spins, and are converged to about 5%, except beside narrow peaks and in dips. Those at the Fermi level are averaged over about 0.1 eV, so beside a steep edge they take in its tail.", "The rest of the states lies in shells that aren't named, such as most elements' outer s, or in no orbital, as between the atoms. Most metals' empty p shells aren't projected on, so their neighbours' counts and shares take in part of that weight.", "The d shell of La is wide enough to take in part of the neighbours' states, so its weight in the filled states and at the Fermi level can be too high.", "The f shell of La is empty in the free atom, so its count is mixed in from other states, and its weight in the filled states and at the Fermi level depends much on the projection.", "These states are calculated without spin–orbit coupling, which would split Pt 5d."], "structure": {"cell": {"a": 4.503, "b": 8.889, "c": 16.689}, "sites": [["La", "4g", 0, 0.2429, 0], ["La", "4i", 0, 0, 0.2039], ["Pt", "8l", 0, 0.2453, 0.3503], ["Ge", "4i", 0, 0, 0.4262], ["Ge", "4j", 0.5, 0, 0.0742], ["Ge", "8l", 0, 0.3493, 0.1979]], "relaxed_in": "r²SCAN", "starting_structure": "a calculated one from the Alexandria database"}, "values": {"filled_shells": {"La 5d": {"electrons_per_atom": 2.2, "centre_eV": -2.94, "lower_mark_eV": -8.6, "upper_mark_eV": -0.5}, "La 4f": {"electrons_per_atom": 0.2, "centre_eV": -2.01, "lower_mark_eV": -5.7, "upper_mark_eV": -0.3}, "Pt 5d": {"electrons_per_atom": 8.9, "centre_eV": -3.96, "lower_mark_eV": -5.6, "upper_mark_eV": -2.2}, "Ge 4s": {"electrons_per_atom": 1.4, "centre_eV": -8.76, "lower_mark_eV": -10.7, "upper_mark_eV": -3.3}, "Ge 4p": {"electrons_per_atom": 2.7, "centre_eV": -3.22, "lower_mark_eV": -7.0, "upper_mark_eV": -0.8}}, "states_at_the_fermi_level_per_eV_per_atom": 0.31, "mean_states_per_eV_per_atom_in_ranges_from_the_fermi_level": {"−1.5 to 0 eV": 0.49, "−0.3 to 0 eV": 0.31, "0 to 0.3 eV": 0.31, "0 to 1.5 eV": 0.33}, "shares_at_the_fermi_level_percent": {"Ge 4p": 39, "La 5d": 30, "Pt 5d": 13, "La 4f": 7, "Ge 4s": 5, "the rest": 7}, "states_at_the_fermi_level_per_eV_per_atom_of_its_element": {"La 5d": 0.37, "La 4f": 0.08, "Pt 5d": 0.16, "Ge 4s": 0.028, "Ge 4p": 0.24}}, "ground_state": {"method": "r²SCAN", "program": "our DFT code", "energy_above_hull_meV_per_atom": 20, "magnetic_order": "none"}, "notes_on_the_results": {"notes": ["Within 1.5 eV of the Fermi level the density of states, per eV and atom and averaged over about 0.1 eV, is highest (0.73) at −1.30 eV. Within 1.5 eV of the Fermi level it is lowest (0.27) at +0.45 eV.", "The remaining notes are on the crystal's structure and ground state.", "The crystal lies 20 meV per atom above another structure of this formula, one built by analogy with a form of LaPtSi₂, in space group Cmcm."]}, "run_times": {"this_property": ["Our DFT code, r²SCAN single point with density of states (16 atoms, 8×8×8 k-mesh, 15×15×15 k-mesh for the density of states): 4.5 min on 16 vCPUs (Intel Xeon)."]}}